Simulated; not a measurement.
{"series": "On bare α-Al₂O₃(0001), one Al atom takes one acac after another", "what_changes": "their number", "about": "These values are gathered from the members' own records, and the series may have further members that aren't given here. A pair of members is compared in the methods that have both. The methods disagree on it if two put it in opposite orders, each by more than any stated margin, and it's otherwise too close to tell if one is within that margin. Signs are counted likewise. A percentage is null where the mean size is within the margin. Agreement between methods doesn't show that they're right.", "quantities": [{"quantity": "the energy to take up the last ligand from its acid, in eV", "methods_and_checks": ["A model of a step in thermal atomic layer etching. Materials and reagents are varied systematically, so this pair needn't be a known or workable etch. Each value is the energy of its equation's right side less the left, so a large positive one is a very unfavourable step. What isn't in square brackets is a gas. Each gas is the one written molecule, though some would condense or form dimers, as those of Al and Ga do strongly. Plane-wave PAW DFT, with no zero-point terms. Learned potentials proposed the structures, r²SCAN+rVV10 converged them, and any other method is a single point on those. RPBE has no dispersion term, so can put a state that dispersion binds, as it does a large adsorbed molecule, far too high. This sort missed our check against whether acetylacetone etches oxide powders continuously, a little or not at all, which tests only an order. Over 9 cases, the energy of an atom's whole removal from one flat face in r²SCAN+rVV10 put 7 of 20 like pairs (35%) in the measured order, where the mark was 75% and chance gives 50%. So these energies alone don't tell which oxides an acid etches. No other acid was tested. Split afterwards, 4 of 6 pairs of one valence were right, but only 3 of the other 14. The likely reason is that these energies lack the entropy of the gas that is used up, and so favour a metal that takes more ligands. With two or more ligands on the atom, one search alone can miss a far lower form. "], "members": [{"member": "1", "note": "[surface] + Hacac → [Al with 1 acac, 1 H]. acac is acetylacetonate.", "r²SCAN+rVV10": -3.4, "HSE06-D3(BJ)": -3.41, "rev-vdW-DF2": -3.04, "RPBE": -1.83, "ωB97M-V": -3.42}, {"member": "2", "note": "[Al with 1 acac, 1 H] + Hacac → [Al with 2 acac, 2 H]. With 2 acac, the Al atom has moved 2.8 Å from its site. acac is acetylacetonate.", "r²SCAN+rVV10": -2.58, "HSE06-D3(BJ)": -2.64, "rev-vdW-DF2": -2.3, "RPBE": -1.02, "ωB97M-V": -2.68}, {"member": "3", "note": "[Al with 2 acac, 2 H] + Hacac → [Al with 3 acac, 3 H]. With 2 acac, the Al atom has moved 2.8 Å from its site. With 3 acac, the Al atom has moved 3.0 Å from its site. acac is acetylacetonate. Its own record lists a doubt.", "r²SCAN+rVV10": -2.87, "HSE06-D3(BJ)": -2.81, "rev-vdW-DF2": -2.53, "RPBE": -0.89, "ωB97M-V": -2.94}], "agreement": {"margin": 0.03, "all methods but RPBE": {"on_each_member's_sign": {"agree": 3, "disagree": 0}, "on_each_pair's_order": {"agree": 3, "disagree": 0}}, "all methods": {"on_each_member's_sign": {"agree": 3, "disagree": 0}, "on_each_pair's_order": {"agree": 2, "disagree": 1}}, "HSE06-D3(BJ) against r²SCAN+rVV10": {"on_each_member's_sign": {"agree": 3, "disagree": 0}, "on_each_pair's_order": {"agree": 3, "disagree": 0}, "mean_difference": -0.00333, "mean_absolute_difference_as_percent_of_the_mean_size": 1.5, "mean_absolute_difference_in_changes_between_members_as_percent_of_their_mean_size": 14.6}, "rev-vdW-DF2 against r²SCAN+rVV10": {"on_each_member's_sign": {"agree": 3, "disagree": 0}, "on_each_pair's_order": {"agree": 3, "disagree": 0}, "mean_difference": 0.327, "mean_absolute_difference_as_percent_of_the_mean_size": 11.1, "mean_absolute_difference_in_changes_between_members_as_percent_of_their_mean_size": 9.8}, "ωB97M-V against r²SCAN+rVV10": {"on_each_member's_sign": {"agree": 3, "disagree": 0}, "on_each_pair's_order": {"agree": 3, "disagree": 0}, "mean_difference": -0.0633, "mean_absolute_difference_as_percent_of_the_mean_size": 2.1, "mean_absolute_difference_in_changes_between_members_as_percent_of_their_mean_size": 9.8}, "RPBE against r²SCAN+rVV10": {"on_each_member's_sign": {"agree": 3, "disagree": 0}, "on_each_pair's_order": {"agree": 2, "disagree": 1}, "mean_difference": 1.7, "mean_absolute_difference_as_percent_of_the_mean_size": 57.7, "mean_absolute_difference_in_changes_between_members_as_percent_of_their_mean_size": 51.2}}}]}